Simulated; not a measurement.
{"formula": "PdAu2Sb4", "space_group": "C2/m", "property": "orbital make-up of the electronic states", "method": {"name": "r²SCAN, with Löwdin's projections of the states", "program": "our DFT code", "known_error": "In our tests on 61 crystals, our DFT code and VASP agreed within 0.05 eV on a centre and 1 point on a share nine times in ten, but another choice of orbitals often changes a share by 10 to 60% of itself, and typically moves a centre by 0.1 eV, or by 0.3 for an early metal's d and 0.7 for a metal's p."}, "notes": ["Our DFT code projects the states on free atoms' orbitals, made orthogonal by Löwdin's method, and our own script averages over energy, so counts and shares are approximate.", "A shell's centre is the mean energy of the middle 80% of its filled states, over all its element's atoms, and its marks are the means around their 10% and 90% points. Its count includes its share of the bonds, so a formally empty shell has one too.", "Energies are from the Fermi level, and states are counted down to −12 eV, or −17 for Sb 5s and Sb 5p. A shell may have gaps between its marks, so its centre is a mean and needn't be a level. Weight in a distant band can pull a mark far out, and the centre too.", "Densities of states are of both spins, and are converged to about 5%, except beside narrow peaks and in dips. Those at the Fermi level are averaged over about 0.1 eV, so beside a steep edge they take in its tail.", "The rest of the states lies in shells that aren't named, such as most elements' outer s, or in no orbital, as between the atoms. Most metals' empty p shells aren't projected on, so their neighbours' counts and shares take in part of that weight.", "These states are calculated without spin–orbit coupling, which would split Au 5d and Sb 5p."], "values": {"filled_shells": {"Pd 4d": {"electrons_per_atom": 9.3, "centre_eV": -3.63, "lower_mark_eV": -5.5, "upper_mark_eV": -2.0}, "Au 5d": {"electrons_per_atom": 9.6, "centre_eV": -5.13, "lower_mark_eV": -6.2, "upper_mark_eV": -3.5}, "Sb 5s": {"electrons_per_atom": 1.8, "centre_eV": -9.35, "lower_mark_eV": -11.3, "upper_mark_eV": -3.1}, "Sb 5p": {"electrons_per_atom": 3.3, "centre_eV": -3.39, "lower_mark_eV": -6.7, "upper_mark_eV": -0.6}}, "states_at_the_fermi_level_per_eV_per_atom": 0.48, "mean_states_per_eV_per_atom_in_ranges_from_the_fermi_level": {"−1.5 to 0 eV": 0.45, "−0.3 to 0 eV": 0.45, "0 to 0.3 eV": 0.41, "0 to 1.5 eV": 0.4}, "shares_at_the_fermi_level_percent": {"Sb 5p": 66, "Pd 4d": 9, "Sb 5s": 9, "Au 5d": 8, "the rest": 8}, "states_at_the_fermi_level_per_eV_per_atom_of_its_element": {"Pd 4d": 0.3, "Au 5d": 0.14, "Sb 5s": 0.074, "Sb 5p": 0.56}}, "structure": {"cell": {"a": 12.923, "b": 4.269, "c": 7.257, "beta": 124.18}, "sites": [["Pd", "2a", 0, 0, 0], ["Au", "4i", 0.2738, 0, 0.2848], ["Sb", "4i", 0.0996, 0, 0.4528], ["Sb", "4i", 0.3682, 0, 0.0121]], "relaxed_in": "r²SCAN", "starting_structure": "a calculated one from the Alexandria database"}, "ground_state": {"method": "r²SCAN", "program": "our DFT code", "energy_above_hull_meV_per_atom": 34, "magnetic_order": "none"}, "notes_on_the_results": {"notes": ["Within 1.5 eV of the Fermi level the density of states, per eV and atom and averaged over about 0.1 eV, is highest (0.56) at the lower end of that range. Within 1.5 eV of the Fermi level it is lowest (0.31) at +0.40 eV."]}, "run_times": {"this_property": ["Our DFT code, r²SCAN single point with density of states (7 atoms, 10×10×10 k-mesh, 18×18×18 k-mesh for the density of states): 75 s on 16 vCPUs (AMD EPYC)."]}}